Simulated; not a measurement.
{"property": "hyperfine couplings of a paramagnetic defect, as ESR and ENDOR would see them", "host": "monoclinic ZrO₂", "formula": "ZrO2", "defect": "La on a site of Zr next to Ti on a site of Zr", "symbol": "La_Zr–Ti_Zr", "charge": 0, "spin_S": "1/2", "method": "Every coupling is calculated by DFT, and not measured, in the plane-wave PAW program VASP 6.6.1 (a patched build), with the tensors as in Szász, Hornos, Marsman and Gali (Phys. Rev. B 88, 075202). Each is under its method's name: the screened hybrid HSE06; DD-PBE0, an unscreened hybrid with a share of 1/ε∞ = 0.206 of exact exchange (with ε∞ from r²SCAN in our DFT code); the meta-GGA r²SCAN; or the GGA PBEsol. With less exact exchange a trapped carrier tends to spread further. The cell has 144 sites, on r²SCAN's lattice from our DFT code, with the Γ point alone, a cutoff of 400 eV and the PAW files La_GW, O, Ti_sv and Zr_sv_GW. The starting structure and the spin came from an earlier search over sites, shapes and spins, in r²SCAN and HSE06 in our DFT code. HSE06 relaxed it at that spin, aiming at forces under 0.05 eV/Å. Each method was then made self-consistent at that one structure and spin, from HSE06's orbitals. The contact term includes VASP's perturbative term for the core's polarisation at O and Ti, which VASP finds with a GGA's potential in every method. It leaves out the frozen core's polarisation at La and Zr. No quadrupole coupling is given for La, as the field gradient there depends too much on the PAW file or on spin–orbit coupling. The calculation is scalar-relativistic, with no spin–orbit coupling, and so has no g shift and no orbital term. It has no vibrations either. Nuclear spins, moments and abundances are from EasySpin's table, after Stone (IAEA INDC(NDS)-0658 and 0650).", "lab_check": "For nuclei other than transition-metal guests' own, the method passed its check against 73 measured couplings of 45 centres: HSE06's median error in a coupling's size was 7%, with 65 within 30%. DD-PBE0's was 7%, r²SCAN's 10% and PBEsol's 19%. HSE06's median error in 16 measured quadrupole couplings' sizes was 8%, and 58 of 71 centres had the point group of their source's model. Signs weren't checked, and many of the measured values were read from abstracts or from others' tables. Another 8 measured centres have no finished calculation.", "known_error": "In tests in HSE06 on a few centres, the largest coupling of the atom with the most spin changed by up to 7% in a cell twice as large (5 centres, in SiC, AlN, Si₃N₄ and HfO₂), by up to 3% with a higher cutoff and finer grids (9 centres), and by under 1% when relaxed further (10). In the first two of those tests, weaker couplings changed by up to 11% and 6%. All of those were at the Γ point. For five more centres in smaller cells of InGaZnO₄, In₂O₃ and ZnO, three of them at a mean-value point, the higher cutoff and finer grids changed none by over 4%. In narrower gaps the spin reaches further, and the errors are larger: for Se⁺ in Si, in PBEsol, 512 sites on a mesh changed the nearest Si's coupling by about 20%, and a weaker one by over a factor of two. Each PAW file was tested on a few small radicals or free ions, against all-electron X2C in PySCF in the same functional, with the coupling's operator by our own code. Each isotope below has VASP's error in a for the worst test with s-like spin, and for the worst with pure p or d spin, whose a comes from polarisation alone, where there was such a test. Those errors are percentages of the all-electron HSE06 value, and a positive one lies on the side away from zero. With p or d spin, much of r²SCAN's and PBEsol's difference from HSE06 in a is this error in the core's treatment, so b and the atoms' spins compare the functionals more fairly. The field gradients weren't tested in that way. Quadrupole couplings of B, Zn, Ga, Ge and In may be somewhat off. Searching 61 defects again, with three times the random moves, found a lower state at 7 of their 183 stable charges (4%).", "definitions": "Couplings are for H = S·A·I, with the state's whole spin S, and include the sign of the isotope's magnetic moment. The isotropic part a is the contact term. The axial part b is half of the dipolar principal value of largest size, so an axial tensor has a + 2b along its axis and a − b across it. At g = 2, 28.0 MHz splits a line by 1 mT. Vzz is the electric field gradient's principal value of largest size, and η is |Vxx − Vyy|/|Vzz|. In the methods other than HSE06, b and Vzz are from the principal values whose axes lie nearest to HSE06's. An atom's spin is the net spin, in electrons, of all the space that is nearer to it than to any other atom, so a vacancy's is shared among its neighbours. The parts by angular momentum are those within its PAW sphere, which misses much of a diffuse orbital and can take in some of a neighbour's. Places are in Å from the defect's middle. They and the axes are in the Cartesian frame of the primitive cell below. A small v is a vacancy.", "notes": ["The search met a lower state, at this charge or another, in which the host had rearranged further or another defect had formed. That state wasn't taken as a start.", "A small a of Zr is rough, and wasn't used in finding the point group. The couplings were calculated with VASP's fine grid doubled. "], "structure_in_HSE06": {"in_words": "One La lies on a 7-fold site of Zr, with 7 O at 2.24 to 2.50 Å. One Ti lies 0.30 Å from a 7-fold site of Zr, with 6 O at 1.85 to 2.14 Å. Those two atoms are 3.79 Å apart.", "atoms_as_element_x_y_z_spin": ["La 1.33 -1.32 -0.29 0.01", "Ti -1.33 1.32 0.29 -0.02", "O 0.29 2.21 0.38 0.01", "O -0.80 -0.12 -0.81 0.32", "O -0.54 0.42 1.87 0.01", "O -2.43 2.67 1.31 0.00", "O -2.07 2.45 -1.25 0.01", "O -2.90 0.06 1.03 0.00", "O 0.29 -3.17 0.43 0.00", "O 2.33 0.16 1.18 0.00", "O 0.66 -2.17 -2.39 0.00", "O 2.73 0.19 -1.62 0.00", "O 3.12 -2.63 -1.40 0.00", "O 2.69 -2.57 1.38 0.00", "O -2.73 -0.12 -1.79 0.63"]}, "spin_on_all_atoms_by_element": {"HSE06": {"La": 0.01, "O": 1.04, "Ti": -0.02, "Zr": -0.03}, "DD-PBE0": {"La": 0.01, "O": 1.03, "Ti": -0.01, "Zr": -0.03}, "r²SCAN": {"La": 0.01, "O": 1.03, "Ti": -0.01, "Zr": -0.03}, "PBEsol": {"La": 0.01, "O": 1.01, "Ti": -0.01, "Zr": -0.02}}, "isotopes": {"¹³⁹La": {"I": "7/2", "γ/2π_MHz/T": 6.061, "Q_barn": 0.2, "natural_abundance_percent": 99.91, "tests_on_radicals": {"with pure d spin": "none", "with s-like spin": {"all_electron_a_in_HSE06_MHz": 2920, "VASP's_error_percent": {"HSE06": -8, "r²SCAN": -11, "PBEsol": -17}}, "VASP's_error_in_b_in_HSE06_percent": -2}}, "⁴⁷Ti": {"I": "5/2", "γ/2π_MHz/T": -2.404, "Q_barn": 0.302, "natural_abundance_percent": 7.44, "tests_on_radicals": {"with pure d spin": {"all_electron_a_in_HSE06_MHz": 54.8, "VASP's_error_percent": {"HSE06": 21, "r²SCAN": -7}}, "with s-like spin": {"all_electron_a_in_HSE06_MHz": -40.1, "VASP's_error_percent": {"HSE06": -18, "r²SCAN": 28, "PBEsol": -20}}, "VASP's_error_in_b_in_HSE06_percent": 6}}, "¹⁷O": {"I": "5/2", "γ/2π_MHz/T": -5.774, "Q_barn": -0.0256, "natural_abundance_percent": 0.038, "tests_on_radicals": {"with s-like spin": {"all_electron_a_in_HSE06_MHz": -275, "VASP's_error_percent": {"HSE06": 3, "r²SCAN": 15, "PBEsol": 6}}, "with pure p spin": {"all_electron_a_in_HSE06_MHz": -58.8, "VASP's_error_percent": {"HSE06": 5, "r²SCAN": 69, "PBEsol": 19}}, "VASP's_error_in_b_in_HSE06_percent": 2}}, "⁹¹Zr": {"I": "5/2", "γ/2π_MHz/T": -3.975, "Q_barn": -0.176, "natural_abundance_percent": 11.22, "tests_on_radicals": {"with pure d spin": {"all_electron_a_in_HSE06_MHz": 241, "VASP's_error_percent": {"HSE06": 16, "r²SCAN": 58}}, "with s-like spin": {"all_electron_a_in_HSE06_MHz": -255, "VASP's_error_percent": {"HSE06": -12, "r²SCAN": -9, "PBEsol": -10}}, "VASP's_error_in_b_in_HSE06_percent": 0}}}, "about_the_shells": "No symmetry was imposed on the runs. The approximate point group has those of the crystal's operations that keep the nearby atoms within 0.07 Å (0.2 Å in a flexible network, if its bonds match), and the main spins and their couplings within 15%, in HSE06 or on a mesh if one was run. Spins and tensors are averaged over it, since the supercell and its k-point often have less symmetry than the defect. Where they split like nuclei by more than that, the group found is too low. A shell is the nuclei of one element that lie about as far from the defect's middle and whose principal values match within about 5% of the largest, by symmetry or by chance. Its values are their mean, and its place, neighbours and axis are those of one of them. Only the defect's own atoms, those with the most spin and the most strongly coupled are given, and none that lies nearly as close to the defect's image in the next cell. The values are for one frozen structure, whose spin can be gathered on fewer atoms than ESR finds. A real centre that hops or tunnels between like distortions shows their average, and one on another of the host's sites may differ.", "approximate_point_group": "C1", "shells": [{"nucleus": "¹³⁹La", "count": 1, "role": "the defect's own", "place_Å": "1.33 -1.32 -0.29", "from_the_nearest_atom_with_the_most_spin_Å": 4.49, "neighbours": "7 O at 2.24 to 2.50 Å", "spin_on_each_atom": {"HSE06": 0.009, "DD-PBE0": 0.009, "r²SCAN": 0.01, "PBEsol": 0.012}, "spin_in_its_sphere_in_HSE06": {"s": 0.001, "p": 0.005, "d": 0.001, "f": 0.001}, "isotropic_a_MHz": {"HSE06": 52.8, "DD-PBE0": 53.7, "r²SCAN": 63.9, "PBEsol": 51.2}, "axial_b_MHz": {"HSE06": 13.9, "DD-PBE0": 14.5, "r²SCAN": 15.9, "PBEsol": 18.2}, "principal_values_in_HSE06_MHz": [80.6, 39.1, 38.7], "axis_of_b_in_HSE06": "0.78 -0.57 0.23"}, {"nucleus": "⁴⁷Ti", "count": 1, "role": "the defect's own", "place_Å": "-1.33 1.32 0.29", "from_the_nearest_atom_with_the_most_spin_Å": 2.89, "neighbours": "6 O at 1.85 to 2.14 Å", "spin_on_each_atom": {"HSE06": -0.015, "DD-PBE0": -0.014, "r²SCAN": -0.014, "PBEsol": -0.009}, "spin_in_its_sphere_in_HSE06": {"s": -0.001, "p": -0.001, "d": -0.014}, "isotropic_a_MHz": {"HSE06": 1.69, "DD-PBE0": 1.61, "r²SCAN": 2.43, "PBEsol": 1.43}, "core's_part_of_a_in_HSE06_MHz": -0.8, "axial_b_MHz": {"HSE06": -0.14, "DD-PBE0": -0.15, "r²SCAN": -0.17, "PBEsol": -0.22}, "principal_values_in_HSE06_MHz": [1.9, 1.75, 1.42], "axis_of_b_in_HSE06": "0.43 0.57 0.70", "quadrupole_coupling_eQVzz/h_MHz": {"HSE06": -16.9, "DD-PBE0": -16.8, "r²SCAN": -17.4, "PBEsol": -16.5}, "η_in_HSE06": 0.63}, {"nucleus": "¹⁷O", "count": 1, "role": "the one with the most spin in HSE06", "place_Å": "-2.73 -0.12 -1.79", "neighbours": "1 O at 2.16 Å and 3 Zr at 2.16 to 2.20 Å", "spin_on_each_atom": {"HSE06": 0.633, "DD-PBE0": 0.617, "r²SCAN": 0.587, "PBEsol": 0.519}, "spin_in_its_sphere_in_HSE06": {"s": 0.012, "p": 0.539}, "isotropic_a_MHz": {"HSE06": -64.0, "DD-PBE0": -59.0, "r²SCAN": -94.9, "PBEsol": -40.7}, "core's_part_of_a_in_HSE06_MHz": 87.4, "axial_b_MHz": {"HSE06": -101, "DD-PBE0": -99.0, "r²SCAN": -94.6, "PBEsol": -81.4}, "principal_values_in_HSE06_MHz": [-267, 37.7, 36.9], "axis_of_b_in_HSE06": "0.78 0.25 0.58", "quadrupole_coupling_eQVzz/h_MHz": {"HSE06": -9.74, "DD-PBE0": -9.44, "r²SCAN": -8.74, "PBEsol": -7.21}, "η_in_HSE06": 0.11}, {"nucleus": "¹⁷O", "count": 1, "place_Å": "-0.80 -0.12 -0.81", "from_the_nearest_atom_with_the_most_spin_Å": 2.16, "neighbours": "1 Ti at 1.89 Å, 1 Zr at 2.14 Å, 1 O at 2.16 Å and 1 La at 2.50 Å", "spin_on_each_atom": {"HSE06": 0.323, "DD-PBE0": 0.326, "r²SCAN": 0.324, "PBEsol": 0.32}, "spin_in_its_sphere_in_HSE06": {"s": 0.009, "p": 0.28}, "isotropic_a_MHz": {"HSE06": -55.6, "DD-PBE0": -51.8, "r²SCAN": -67.0, "PBEsol": -36.8}, "core's_part_of_a_in_HSE06_MHz": 46.0, "axial_b_MHz": {"HSE06": -52.7, "DD-PBE0": -53.1, "r²SCAN": -52.5, "PBEsol": -49.6}, "principal_values_in_HSE06_MHz": [-161, -3.5, -2.28], "axis_of_b_in_HSE06": "0.93 -0.03 0.38", "quadrupole_coupling_eQVzz/h_MHz": {"HSE06": -4.68, "DD-PBE0": -4.75, "r²SCAN": -4.56, "PBEsol": -4.53}, "η_in_HSE06": 0.75}, {"nucleus": "¹⁷O", "count": 1, "place_Å": "-4.89 0.43 -3.29", "from_the_nearest_atom_with_the_most_spin_Å": 2.68, "neighbours": "3 Zr at 2.06 to 2.14 Å", "spin_on_each_atom": {"HSE06": 0.025, "DD-PBE0": 0.026, "r²SCAN": 0.032, "PBEsol": 0.038}, "spin_in_its_sphere_in_HSE06": {"s": 0.001, "p": 0.022}, "isotropic_a_MHz": {"HSE06": -5.81, "DD-PBE0": -5.51, "r²SCAN": -7.23, "PBEsol": -4.08}, "core's_part_of_a_in_HSE06_MHz": 3.67, "axial_b_MHz": {"HSE06": -4.61, "DD-PBE0": -4.77, "r²SCAN": -5.57, "PBEsol": -6.23}, "principal_values_in_HSE06_MHz": [-15.0, -1.29, -1.11], "axis_of_b_in_HSE06": "0.76 -0.43 0.48", "quadrupole_coupling_eQVzz/h_MHz": {"HSE06": -0.57, "DD-PBE0": -0.52, "r²SCAN": -0.4, "PBEsol": -0.35}, "η_in_HSE06": 0.92}, {"nucleus": "⁹¹Zr", "count": 1, "place_Å": "-1.00 -1.06 -2.72", "from_the_nearest_atom_with_the_most_spin_Å": 2.18, "neighbours": "7 O at 2.02 to 2.36 Å", "spin_on_each_atom": {"HSE06": -0.016, "DD-PBE0": -0.015, "r²SCAN": -0.015, "PBEsol": -0.012}, "spin_in_its_sphere_in_HSE06": {"s": -0.003, "p": -0.001, "d": -0.012}, "isotropic_a_MHz": {"HSE06": 13.2, "DD-PBE0": 11.9, "r²SCAN": 11.1, "PBEsol": 9.36}, "axial_b_MHz": {"HSE06": -0.61, "DD-PBE0": -0.57, "r²SCAN": -0.57, "PBEsol": -0.49}, "principal_values_in_HSE06_MHz": [14.0, 13.5, 11.9], "axis_of_b_in_HSE06": "0.02 -0.61 0.79", "quadrupole_coupling_eQVzz/h_MHz": {"HSE06": -41.2, "DD-PBE0": -41.2, "r²SCAN": -40.8, "PBEsol": -41.2}, "η_in_HSE06": 0.25}, {"nucleus": "¹⁷O", "count": 1, "place_Å": "-4.41 -2.20 -2.22", "from_the_nearest_atom_with_the_most_spin_Å": 2.71, "neighbours": "3 Zr at 2.05 to 2.18 Å", "spin_on_each_atom": {"HSE06": 0.02, "DD-PBE0": 0.021, "r²SCAN": 0.025, "PBEsol": 0.031}, "spin_in_its_sphere_in_HSE06": {"s": 0.001, "p": 0.018}, "isotropic_a_MHz": {"HSE06": -3.27, "DD-PBE0": -3.05, "r²SCAN": -4.39, "PBEsol": -2.22}, "core's_part_of_a_in_HSE06_MHz": 2.94, "axial_b_MHz": {"HSE06": -3.72, "DD-PBE0": -3.84, "r²SCAN": -4.49, "PBEsol": -4.94}, "principal_values_in_HSE06_MHz": [-10.7, 0.49, 0.41], "axis_of_b_in_HSE06": "0.63 0.78 0.00", "quadrupole_coupling_eQVzz/h_MHz": {"HSE06": -0.62, "DD-PBE0": -0.59, "r²SCAN": -0.48, "PBEsol": -0.47}, "η_in_HSE06": 0.59}, {"nucleus": "⁹¹Zr", "count": 1, "place_Å": "-3.20 1.61 -3.00", "from_the_nearest_atom_with_the_most_spin_Å": 2.16, "neighbours": "7 O at 2.01 to 2.35 Å", "spin_on_each_atom": {"HSE06": -0.005, "DD-PBE0": -0.004, "r²SCAN": -0.005, "PBEsol": -0.003}, "spin_in_its_sphere_in_HSE06": {"s": -0.001, "d": -0.004}, "isotropic_a_MHz": {"HSE06": 7.14, "DD-PBE0": 6.85, "r²SCAN": 7.45, "PBEsol": 7.12}, "axial_b_MHz": {"HSE06": -0.85, "DD-PBE0": -0.85, "r²SCAN": -0.81, "PBEsol": -0.8}, "principal_values_in_HSE06_MHz": [8.29, 7.69, 5.44], "axis_of_b_in_HSE06": "0.16 0.88 -0.46", "quadrupole_coupling_eQVzz/h_MHz": {"HSE06": -24.6, "DD-PBE0": -24.7, "r²SCAN": -24.8, "PBEsol": -25.1}, "η_in_HSE06": 0.36}], "agreement_between_methods": {"about": "Each is against HSE06. The overlap is 1 − Σ|s − s′|/Σ(|s| + |s′|) over all atoms, and is 1 where their spins are the same. The counts and the mean are over the shells above that have a principal value of 5 MHz or more in HSE06, and the mean is of the changes' sizes, in the principal value whose axis lies nearest to that of HSE06's largest. DD-PBE0 has nearly HSE06's share of exact exchange in this host, so their agreement is little test.", "DD-PBE0": {"overlap_of_the_atoms'_spins": 0.99, "shells_with_the_same_sign_of_a": "7 of 7", "same_strongest_shell": true, "mean_change_in_the_largest_principal_value_percent": 3}, "r²SCAN": {"overlap_of_the_atoms'_spins": 0.96, "shells_with_the_same_sign_of_a": "7 of 7", "same_strongest_shell": true, "mean_change_in_the_largest_principal_value_percent": 14}, "PBEsol": {"overlap_of_the_atoms'_spins": 0.89, "shells_with_the_same_sign_of_a": "7 of 7", "same_strongest_shell": true, "mean_change_in_the_largest_principal_value_percent": 15}}, "host_crystal": {"space_group": "P2_1/c", "primitive_cell_Å": ["5.1534 0.0000 -0.0098", "0.0000 5.2249 0.0000", "-0.8617 0.0000 5.2606"], "supercell_matrix": [[-1, -2, -1], [1, -2, 1], [-2, 1, 1]], "nearest_image_Å": 12.5}, "run_times": ["a rough start in PBEsol or PBEsol+U, an HSE06 relaxation, and the couplings in HSE06 and then in the three other methods, in VASP (144 atoms): 9,640 s on 16 vCPUs (AMD EPYC)."]}